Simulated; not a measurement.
{"formula": "Pd3AgAu2", "space_group": "Cmmm", "property": "orbital make-up of the electronic states", "method": {"name": "r²SCAN, with Löwdin's projections of the states", "program": "our DFT code", "known_error": "In our tests on 61 crystals, our DFT code and VASP agreed within 0.05 eV on a centre and 1 point on a share nine times in ten, but another choice of orbitals often changes a share by 10 to 60% of itself, and typically moves a centre by 0.1 eV, or by 0.3 for an early metal's d and 0.7 for a metal's p."}, "notes": ["Our DFT code projects the states on free atoms' orbitals, made orthogonal by Löwdin's method, and our own script averages over energy, so counts and shares are approximate.", "A shell's centre is the mean energy of the middle 80% of its filled states, over all its element's atoms, and its marks are the means around their 10% and 90% points. Its count includes its share of the bonds, so a formally empty shell has one too.", "Energies are from the Fermi level, and states are counted down to −12 eV. A shell may have gaps between its marks, so its centre is a mean and needn't be a level. Weight in a distant band can pull a mark far out, and the centre too.", "Densities of states are of both spins, and are converged to about 5%, except beside narrow peaks and in dips. Those at the Fermi level are averaged over about 0.1 eV, so beside a steep edge they take in its tail.", "The rest of the states lies in shells that aren't named, such as most elements' outer s, or in no orbital, as between the atoms. Most metals' empty p shells aren't projected on, so their neighbours' counts and shares take in part of that weight.", "These states are calculated without spin–orbit coupling, which would split Au 5d."], "structure": {"cell": {"a": 4.009, "b": 12.002, "c": 8.029}, "sites": [["Pd", "4k", 0, 0, 0.2492], ["Pd", "8n", 0, 0.3336, 0.2492], ["Ag", "4i", 0, 0.1671, 0], ["Au", "2b", 0.5, 0, 0], ["Au", "2c", 0.5, 0, 0.5], ["Au", "4j", 0, 0.1669, 0.5]], "relaxed_in": "r²SCAN", "starting_structure": "a calculated one from the Alexandria database"}, "values": {"filled_shells": {"Pd 4d": {"electrons_per_atom": 9.4, "centre_eV": -2.0, "lower_mark_eV": -4.6, "upper_mark_eV": -0.5}, "Ag 4d": {"electrons_per_atom": 9.8, "centre_eV": -4.22, "lower_mark_eV": -5.5, "upper_mark_eV": -2.1}, "Au 5d": {"electrons_per_atom": 9.7, "centre_eV": -4.02, "lower_mark_eV": -5.6, "upper_mark_eV": -1.4}}, "states_at_the_fermi_level_per_eV_per_atom": 0.45, "mean_states_per_eV_per_atom_in_ranges_from_the_fermi_level": {"−1.5 to 0 eV": 1.71, "−0.3 to 0 eV": 0.7, "0 to 0.3 eV": 0.39, "0 to 1.5 eV": 0.29}, "shares_at_the_fermi_level_percent": {"Pd 4d": 64, "Au 5d": 10, "Ag 4d": 2, "the rest": 24}, "states_at_the_fermi_level_per_eV_per_atom_of_its_element": {"Pd 4d": 0.57, "Ag 4d": 0.062, "Au 5d": 0.13}}, "ground_state": {"method": "r²SCAN", "program": "our DFT code", "energy_above_hull_meV_per_atom": 18, "magnetic_order": "none"}, "notes_on_the_results": {"notes": ["Within 1.5 eV of the Fermi level the density of states, per eV and atom and averaged over about 0.1 eV, is highest (2.21) at −1.05 eV. Within 1.5 eV of the Fermi level it is lowest (0.21) at the upper end of that range."]}, "run_times": {"this_property": ["Our DFT code, r²SCAN single point with density of states (12 atoms, 405 k-points, 2,312-point k-mesh for the density of states): 81 s on 16 vCPUs (Intel Xeon)."]}}